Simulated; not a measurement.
{"formula": "CdZnO2", "space_group": "Pmn2_1", "property": "dielectric response", "method": {"name": "r²SCAN perturbation theory, at 0 K", "program": "dft", "known_error": "In our tests against measurements, in r²SCAN, electronic permittivities of main-group and closed-shell compounds were typically 4% too high (65 crystals), and static ones under 20 were 4% off (85, mostly measured at room temperature)."}, "notes": ["In our tests on crystals that have gaps under 1.5 eV and no Pb or Bi, the electronic permittivity was up to 40% off.", "The indices and the reflectance, at normal incidence, hold well below the gap and above the vibrations, and the polarisability is by Clausius and Mossotti's relation. A single permittivity is a mean over directions, and the single index and the reflectance follow from the mean electronic permittivity. The principal indices are listed lowest first, and the birefringence is their spread.", "Tensors have x along a and y in the plane of a and b, and a Born tensor is that of the atom at its site's listed position, with a row for each direction of the field. An element's sites are numbered in the structure's order.", "The listed frequencies are harmonic, at Γ and transverse, with each degenerate set given once. Stability away from Γ wasn't calculated.", "The static permittivity is for a cell that keeps its shape, so it leaves out any part from a piezoelectric strain.", "The remaining notes are on the crystal's structure and ground state.", "The gap of an oxide of Zn, Cd, In or tetravalent Sn in r²SCAN is often half the real one."], "caution": "Some of these results are doubtful; see the notes after them.", "values": {"static_permittivity": 11.7, "electronic_permittivity": 6.35, "ionic_permittivity": 5.3, "refractive_index": 2.52, "principal_refractive_indices": [2.465, 2.536, 2.559], "birefringence": 0.094, "reflectance_below_the_gap": 0.187, "electronic_polarisability_Å3_per_formula_unit": 8.44, "static_permittivity_tensor": [[11.5, 0, 0], [0, 11.6, 0], [0, 0, 11.9]], "electronic_permittivity_tensor": [[6.08, 0, 0], [0, 6.55, 0], [0, 0, 6.43]], "born_charges_e": [{"site": "Cd", "mean": 2.3, "tensor": [[2.2, 0, 0], [0, 2.37, -0.07], [0, 0.06, 2.33]]}, {"site": "Zn", "mean": 2.23, "tensor": [[2.22, 0, 0], [0, 2.27, 0.08], [0, -0.1, 2.18]]}, {"site": "O1", "mean": -2.29, "tensor": [[-2.27, 0, 0], [0, -2.31, -0.07], [0, -0.01, -2.3]]}, {"site": "O2", "mean": -2.23, "tensor": [[-2.16, 0, 0], [0, -2.33, 0.03], [0, -0.03, -2.21]]}], "infrared_active_frequencies_cm-1": [70, 93, 112, 127, 190, 202, 230, 341, 353, 376, 393, 412, 445, 464, 481, 527, 536], "permittivity_that_each_adds": [0.03, 0.01, 0.0, 0.01, 0.05, 0.0, 0.0, 1.57, 1.77, 1.52, 0.23, 0.0, 0.08, 0.01, 0.02, 0.01, 0.01], "other_optical_frequencies_cm-1": [56, 114, 371, 439], "highest_polar_longitudinal_frequency_cm-1": 539}, "structure": {"cell": {"a": 3.366, "b": 6.925, "c": 4.734}, "sites": [["Cd", "2a", 0, 0.1399, 0], ["Zn", "2a", 0, 0.6143, 0.0076], ["O", "2a", 0, 0.3991, 0.7321], ["O", "2a", 0, 0.8571, 0.7968]], "relaxed_in": "r²SCAN", "starting_structure": "a calculated one from the Alexandria database"}, "ground_state": {"method": "r²SCAN", "program": "dft", "energy_above_hull_meV_per_atom": 66, "magnetic_order": "none"}, "notes_on_the_results": {"notes": ["The k-mesh may be coarse for the vibrations. It wasn't refined further, since a small error in their forces would change the static permittivity by under 4%.", "The least direct gap is only 0.38 eV in r²SCAN, whose gaps are usually too narrow, so the electronic permittivity and the figures that grow with it may be too large. In our tests r²SCAN's ε∞ was 7% above measurement in GaAs, but 29% in Cu₂O, whose band edge has d states.", "Of the 5.30 that the ions add to the mean permittivity, 1.77 comes from the vibration at 353 cm⁻¹ (kinetic energy 84% O), 1.57 from that at 341 cm⁻¹ (87% O) and 1.52 from that at 376 cm⁻¹ (84% O and 11% Zn). The polar vibrations' mean frequency, weighted by what each adds and taken over inverse squares, is 359 cm⁻¹. That leaves out those under 341 cm⁻¹, which together add only 0.10.", "The lowest optical vibration's kinetic energy is 84% Cd, and the highest one's 97% O.", "The remaining notes are on the crystal's structure and ground state.", "Another structure of this formula, one from Alexandria in space group Pna2_1, lies 25 meV per atom below the crystal."]}, "run_times": {"this_property": ["r²SCAN DFPT Γ-point phonons, permittivity and Born charges with their ground state (8 atoms, 336 k-points, further k-points of its own for the field's response): 91 s on 16 vCPUs (Intel Xeon)."]}}